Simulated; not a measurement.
{"formula": "LaGaBi2", "space_group": "P2_1/m", "property": "relaxed structure and formation energy", "method": {"name": "r²SCAN+rVV10", "program": "our DFT code"}, "notes": ["The values with spin–orbit coupling rest on a further run, with no atom moved. All the others leave it out. In our tests on six compounds, our DFT code and VASP differed by 0.01 eV per atom on average in the coupling's effect on the formation energy.", "The hull is built from a list of measured and predicted phases of these elements, in the same method. Most of those were relaxed by a learned potential and then loosely by DFT, which in a few left the potential's cell as it was.", "Without spin–orbit coupling, which lowers free atoms of Tl, Pb, Bi and Po, the cohesive energy is too high.", "The states at the Fermi level are averaged over about 0.1 eV.", "A label such as Bi1 counts that element's sites, in the structure's order.", "The formation energy is relative to double hcp La, α-Ga and rhombohedral Bi."], "structure": {"cell": {"a": 6.64, "b": 5.308, "c": 6.725, "beta": 106.13}, "sites": [["La", "2e", 0.086, 0.25, 0.2802], ["Ga", "2e", 0.6801, 0.25, 0.8831], ["Bi", "2e", 0.2494, 0.25, 0.8431], ["Bi", "2e", 0.6181, 0.25, 0.4177]], "relaxed_in": "r²SCAN+rVV10", "before_relaxation": {"source": "a calculated one from the Alexandria database", "space_group": "P2_1/m", "cell": {"a": 6.711, "b": 5.383, "c": 6.723, "beta": 105.82}, "sites": [["La", "2e", 0.0859, 0.25, 0.2806], ["Ga", "2e", 0.6848, 0.25, 0.882], ["Bi", "2e", 0.2476, 0.25, 0.8408], ["Bi", "2e", 0.6134, 0.25, 0.4094]]}}, "values": {"formation_energy_eV_per_atom": -0.559, "energy_above_hull_meV_per_atom": 135, "cohesive_energy_eV_per_atom": 3.65, "band_gap_eV": 0.0, "states_at_fermi_level_per_eV_per_atom": 0.44, "unenhanced_sommerfeld_coefficient_mJ_per_K2_per_mol_of_atoms": 1.03, "density_g_per_cm3": 9.14, "volume_Å3_per_atom": 28.47, "magnetic_order": "none", "formation_energy_with_spin_orbit_eV_per_atom": -0.548, "band_gap_with_spin_orbit_eV": 0.0, "states_at_fermi_level_with_spin_orbit_per_eV_per_atom": 0.47, "dimensions_of_bonding": 3, "is_polar": false, "nearest_neighbours_Å": {"Ga–Bi": 2.8, "La–Ga": 3.22}, "neighbours": {"La": "3 Ga (1 at 3.22 and 2 at 3.41 Å) and 8 Bi at 3.39 to 3.64 Å", "Ga": "6 Bi (4 at 2.80 to 3.19 and 2 at 3.58 Å) and 3 La (1 at 3.22 and 2 at 3.41 Å)", "Bi1": "3 Ga (1 at 2.80 and 2 at 3.19 Å), 4 La (1 at 3.40, 2 at 3.42 and 1 at 3.64 Å) and 2 Bi at 3.43 Å", "Bi2": "3 Ga (1 at 3.04 and 2 at 3.58 Å), 4 La (1 at 3.39, 1 at 3.48 and 2 at 3.58 Å) and 4 Bi (2 at 3.42 and 2 at 3.43 Å)"}, "lowest_mixture_of_other_formulas": [{"formula": "LaBi2", "space_group": "C2/m", "share_of_atoms": 0.625, "formation_energy_eV_per_atom": -0.887, "structure_is_from": "our own calculations"}, {"formula": "LaGa6", "space_group": "C2/m", "share_of_atoms": 0.292, "formation_energy_eV_per_atom": -0.427, "structure_is_from": "our own calculations"}, {"formula": "Bi", "share_of_atoms": 0.083}], "energy_above_that_mixture_meV_per_atom": 120}, "measured": ["Measured on LaGaBi2 (P6/mmm): volume 29.10 Å³/atom (295 K, diffraction)."], "notes_on_the_results": {"notes": ["DFT reaches this structure both by itself and after a learned potential has taken the relaxation's first steps. No distortion of lower symmetry was looked for, except any that an order of spins or orbitals brings, so the crystal may be unstable against one.", "The crystal lies 135 meV per atom above another structure of this formula, a measured one (COD 4313218) in space group P6/mmm. That structure has a formation energy of −0.695 eV per atom and 29.2 Å³ per atom, and is listed with 24 atoms in its primitive cell. On its own mesh of k-points, that structure's gap is zero in r²SCAN+rVV10.", "No lower state came from starting with parallel or opposed spins."], "on_the_method": {"known_error": "On compounds with a large volume per atom in our tests, it missed measured formation enthalpies by 0.06 eV per atom and volumes by 1.7% on average. Its competing phases and elements may have used any of our builds. Put on one zero, their energies agreed within 0.13 meV per atom in nine of ten, but about one magnetic run in fifty ended in another state."}}, "run_times": {"relaxation_and_ground_state": ["The learned potential PET-MAD, first guess at the structure, which DFT may not use (8 atoms): 17 s on 4 vCPUs (Intel Xeon).", "Our DFT code, r²SCAN+rVV10 single point, 5 runs (8 atoms): from 9 s (160 k-points, light settings) to 20 s (48 k-points, spin-polarised) on 4 vCPUs, summing to 75 s.", "Our DFT code, r²SCAN+rVV10 single point, 8 runs: from 10 s (8 atoms, 160 k-points, spin-polarised, light settings) to 44 s (16 atoms, 80 k-points, spin-polarised, light settings) on 16 vCPUs (Intel Xeon), summing to 2.6 min.", "Our DFT code, r²SCAN+rVV10 relaxation, 2 runs (8 atoms): 20 s (180 k-points, 6 steps) and 27 s (64 k-points, 5 steps) on 16 vCPUs (Intel Xeon).", "Our DFT code, r²SCAN+rVV10 single point with band energies (8 atoms, 192 k-points, bands at 274 k-points): 7 s on 16 vCPUs (AMD EPYC).", "Our DFT code, r²SCAN+rVV10 single point with density of states (8 atoms, 90 k-points, 720-point k-mesh for the density of states): 10 s on 16 vCPUs (Intel Xeon).", "Our DFT code, r²SCAN+rVV10+SOC single point with density of states (8 atoms, 90 k-points, 720-point k-mesh for the density of states): 71 s on 16 vCPUs (Intel Xeon).", "Together these used 83 vCPU-minutes."]}}